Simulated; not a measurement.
{"formula": "Ba2TeSe2", "space_group": "I4/mmm", "property": "point defect", "of": {"defect": "Cl on Se's site"}, "method": {"name": "DD-RSH-CAM supercell at one k-point, with the atoms held where r²SCAN+rVV10 left them after a search in PBEsol, and corrected for its size", "program": "VASP 6.6.1, with our DFT code for the band gap and the permittivities, and pydefect 0.10.1 for the correction", "known_error": "Seventeen donors' levels were 0.19 eV from measured ones on average, but the six deeper than 0.1 eV were 0.4 off and the worst 1.7."}, "notes": ["Charges from +1 to −1 were calculated, in a supercell of 50 atoms whose images lie 11.0 Å apart. There, at one mean-value k-point, away from Γ, VASP relaxed eleven defect structures with PBEsol, and then, with r²SCAN+rVV10, the best at each charge that the defect held. A relaxation stops, often at its first step in the second functional, once it is predicted to gain under 4 meV more in the first or 8 meV in the second, and that gain is counted. One that runs out of steps may have up to 50 meV left. The size correction (after Kumagai and Oba) uses a static permittivity of 12 to 27 by axis.", "Only the nearest neighbours are listed, so longer bonds may be left out.", "The remaining notes are on the crystal's structure and ground state.", "The gap in r²SCAN+rVV10 is typically 20 to 30% too narrow, by our tests."], "structure": {"cell": {"a": 4.527, "c": 16.624}, "sites": [["Ba", "4e", 0, 0, 0.3676], ["Te", "2a", 0, 0, 0], ["Se", "4e", 0, 0, 0.1709]], "relaxed_in": "r²SCAN+rVV10", "starting_structure": "a calculated one from the Alexandria database"}, "values": {"host_band_gap_eV": 2.26, "stable_charges": [1, -1], "further_charges_may_be_stable": true, "transition_levels": [{"charges": "+1/-1", "above_valence_band_eV": 1.42, "below_conduction_band_eV": 0.84}]}, "ground_state": {"method": "r²SCAN+rVV10", "program": "our DFT code", "energy_above_hull_meV_per_atom": 30, "magnetic_order": "none"}, "notes_on_the_results": {"notes": ["VASP then ran DD-RSH-CAM on three of the defect's structures and on the perfect cell, with the atoms held. Those are the states that were stable in r²SCAN or might become so, and the hybrid hasn't tested any other charge. The valence-band top is the perfect cell's highest level, moved by r²SCAN's step from its k-point to the true top, and the gap of 2.3 eV is DD-RSH-CAM's by our DFT code. These values leave out spin–orbit coupling, which narrows the ground state's gap by 0.09 eV. DD-RSH-CAM's share of exact exchange falls from 100% at short range to 15% at long range, which is the inverse of the crystal's electronic permittivity, and is half way between at 0.4 Å.", "As the Fermi level rises through the gap, the defect's charge goes from +1 to −1. (+1/−1) lies 1.42 eV above the valence-band top and 0.84 eV below the conduction-band bottom. It takes more than one electron at once, but there the charge 0 lies 0.03 eV higher, so near that a negative U isn't shown.", "Counting from the valence-band top, the study from r²SCAN+rVV10's energies, in HSE06's gap of 2.0 eV, has (+1/0) at 1.16 eV; (0/−1) at 1.20 eV. That puts (+1/0) 0.81 eV and (0/−1) 0.77 eV below HSE06's conduction-band bottom.", "At a charge of +1, it has 1 Te at 3.09 Å and 5 Ba at 3.23 to 3.32 Å, where Se had 1 Te at 2.84 Å and 5 Ba at 3.27 Å. At a charge of −1, it has 5 Ba at 2.93 to 3.35 Å and 1 Te at 3.35 Å, where Se had 1 Te at 2.84 Å and 5 Ba at 3.27 Å, and lies 0.7 Å off the site."]}, "run_times": {"this_property": ["Our DFT code, r²SCAN DFPT permittivity and Born charges with their ground state (5 atoms, 100 k-points, 600-point k-mesh for the density and further k-points of its own for the field's response): 64 s on 4 vCPUs (AMD EPYC).", "Our DFT code, RPA@r²SCAN dielectric matrix at one q-point with its ground state (5 atoms, 9 k-points, 711 empty bands, 150 eV screening cutoff): 25 s on 16 vCPUs (Intel Xeon).", "Our DFT code, DD-RSH-CAM single point (5 atoms, 75 k-points): 57 s on 16 vCPUs (Intel Xeon).", "Our DFT code, DD-RSH-CAM's screened stand-in single point with band energies (5 atoms, 75 k-points, bands at 6 k-points): 35 s on 16 vCPUs (AMD EPYC).", "Our DFT code, r²SCAN single point, 2 runs (5 atoms): 6 s (75 k-points) and 6 s (243 k-points) on 4 vCPUs (AMD EPYC).", "Our DFT code, r²SCAN single point with band energies, 3 runs (5 atoms, 75 k-points): from 7 s (bands at 16 k-points) to 11 s (bands at 56 k-points) on 4 vCPUs (AMD EPYC), summing to 25 s.", "Our DFT code, HSE06 single point with band energies (5 atoms, 75 k-points, bands at 5 k-points): 60 s on 16 vCPUs (Intel Xeon).", "Our DFT code, r²SCAN single point with band energies (5 atoms, 147 k-points, bands at 4 k-points): 6 s on 4 vCPUs (Intel Xeon).", "Our DFT code, r²SCAN DFPT Γ-point phonons, permittivity and Born charges with their ground state (5 atoms, 100 k-points, 600-point k-mesh for the density and further k-points of its own for the field's response): 98 s on 4 vCPUs (Intel Xeon).", "pydefect, finite-size charge corrections, 12 runs: 2 to 3 s each on 4 vCPUs (AMD EPYC), summing to 35 s.", "Its runs, timed or not, include those on the perfect crystal, and the semilocal search for the defect's structures."]}}